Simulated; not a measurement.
{"formula": "KSmP4O12", "space_group": "C2/c", "property": "band gap", "method": {"name": "HSE06, without phonons or spin–orbit coupling", "program": "our DFT code"}, "notes": ["Real 4f levels can lie within the gap, and absorb light below it.", "The remaining notes are on the crystal's structure and ground state.", "Sm is calculated as trivalent, with its 4f electrons held in the core, so their moment and levels are left out. Its PAW file is pslibrary's, regenerated with an added f projector that was set by agreement with VASP.", "Sm's empty 4f level may really lie below the conduction band, and narrow the gap."], "structure": {"cell": {"a": 7.866, "b": 12.402, "c": 10.566, "beta": 110.7}, "sites": [["K", "4e", 0, 0.1838, 0.25], ["Sm", "4e", 0, 0.8804, 0.25], ["P", "8f", 0.0422, 0.3287, 0.9996], ["P", "8f", 0.2172, 0.4772, 0.4402], ["O", "8f", 0.0595, 0.2437, 0.5974], ["O", "8f", 0.0691, 0.4278, 0.9132], ["O", "8f", 0.0932, 0.3728, 0.4281], ["O", "8f", 0.151, 0.0135, 0.4184], ["O", "8f", 0.2112, 0.2988, 0.1133], ["O", "8f", 0.2192, 0.0259, 0.6757]], "relaxed_in": "r²SCAN", "starting_structure": "a measured one from the Crystallography Open Database"}, "values": {"band_gap_eV": 7.45, "gap_type": "direct", "valence_top_at": "Γ", "conduction_bottom_at": "Γ", "least_direct_gap_eV": 7.45}, "ground_state": {"method": "r²SCAN", "program": "our DFT code", "energy_above_hull_meV_per_atom": 0, "band_gap_eV": 6.28, "magnetic_order_without_4f_moments": "none"}, "notes_on_the_results": {"on_the_method": {"known_error": "In our tests on 19 crystals other than halides to which it gave over 6 eV, HSE06 missed the measured gap, mostly an edge of absorption, by 0.65 eV on average, and was usually too narrow."}}, "run_times": {"this_property": ["Our DFT code, HSE06 single point with band energies (36 atoms, 12 k-points, bands at 4 k-points): 2.4 min on 16 vCPUs (AMD EPYC)."]}}